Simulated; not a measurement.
{"formula": "TlAgMnBr6", "space_group": "P312", "property": "electric field gradients and quadrupole couplings", "method": {"name": "r²SCAN+U+rVV10 (U = 1.7 eV on Mn)", "program": "dft", "known_error": "In our tests on 74 crystals, none a known magnet or with a U, 83 quadrupole couplings lay typically 10% from the measured ones, but small ones can be far off, and in four salts with nearly degenerate d orbitals Fe's Mössbauer splittings were mostly 1.6 to 3 times too large."}, "notes": ["The gradients are for atoms at rest. Vzz is the tensor's principal value of largest size. A coupling is the size of eQVzz/h, for the isotope's tabulated quadrupole moment Q (Stone, IAEA, INDC(NDS)-0833, 2021).", "Spin–orbit coupling is left out, which can move the gradients at and beside Tl. In our tests it moved some heavy elements' by next to nothing, and Bi's in Bi₂Se₃ by over half.", "We haven't compared a gradient at Tl with measurement, so the known error doesn't cover it.", "The gradients are those of the magnetic state, whose order, uneven filling of the orbitals or slight distortion can give a site a gradient or an asymmetry that the structure's symmetry forbids. Where it makes a site's atoms differ, the largest is given. An NQR line leaves out the hyperfine field of that order, which would split it.", "The remaining notes are on the crystal's structure and ground state.", "r²SCAN+U+rVV10 can choose the wrong magnetic order, or give one to a crystal that really has none."], "caution": "Some of these results are doubtful; see the notes after them.", "values": {"sites": {"Tl": {"Vzz_1e21_V_per_m2": 0.37, "asymmetry": 0.06}, "Ag": {"Vzz_1e21_V_per_m2": -0.77, "asymmetry": 0.02}, "Mn": {"Vzz_1e21_V_per_m2": -0.47, "asymmetry": 0.04, "isotope": "55Mn", "quadrupole_coupling_size_MHz": 3.79, "highest_NQR_line_MHz": 1.14}, "Br": {"Vzz_1e21_V_per_m2": 31.6, "asymmetry": 0.72, "Vzz_axis": "towards a neighbouring Tl", "isotope": "79Br", "quadrupole_coupling_size_MHz": 236, "highest_NQR_line_MHz": 128}}}, "structure": {"cell": {"a": 6.817, "c": 6.267}, "sites": [["Tl", "1a", 0, 0, 0], ["Ag", "1d", "1/3", "2/3", 0.5], ["Mn", "1f", "2/3", "1/3", 0.5], ["Br", "6l", 0.3475, 0.0084, 0.7491]], "relaxed_in": "r²SCAN+U+rVV10 (U = 1.7 eV on Mn)", "starting_structure": "a calculated one from the Alexandria database"}, "ground_state": {"method": "r²SCAN+U+rVV10", "program": "dft", "energy_above_hull_meV_per_atom": 48, "magnetic_order": "antiferromagnetic", "kind_of_order_is_decided_in_this_method": false}, "notes_on_the_results": {"notes": ["By Löwdin's projections, Br's p orbital along the axis of Vzz holds 1.63 electrons, and the two across it 1.90 each on average. These counts move charge from anions to cations, so they compare only between sites with like neighbours, and to about 0.03 electron. In our tests such counts followed large changes of a gradient, but not always those of about 10%.", "At Tl, Ag and Mn, a coarser mesh of k-points may change the gradient by up to a quarter, or by 0.04 × 10²¹ V/m² where it is small.", "The remaining notes are on the crystal's structure and ground state.", "The magnetic order is undecided, since the lowest states are too close to rank with confidence.", "The electrons with a U may settle in several states, and this is the lowest that a search found in this cell.", "The crystal comes out as a metal with its U, which suits insulators: a U favours moments, and an order of charges or orbitals that would open a gap can be missed."]}, "run_times": {"this_property": ["r²SCAN+U+rVV10 single point with electric field gradients, 2 runs (18 atoms, spin-polarised): 1.7 min (180 k-points) and 2.6 min (384 k-points) on 16 vCPUs (Intel Xeon).", "r²SCAN+U+rVV10 single point (18 atoms, 256 k-points, spin-polarised): 3.3 min on 16 vCPUs (Intel Xeon).", "Together these used 2.1 vCPU-hours."]}}